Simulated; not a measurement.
{"formula": "ScPd6Cu", "space_group": "Fm-3m", "property": "relaxed structure and formation energy", "method": {"name": "r²SCAN", "program": "dft", "known_error": "On alloys and other crystals with few anions or none in our tests, it missed measured formation enthalpies by 0.05 eV per atom and volumes by 1.5% on average. Its competing phases and elements may have used any of our builds. Put on one zero, their energies agreed within 0.13 meV per atom in nine of ten, but about one magnetic run in fifty ended in another state."}, "notes": ["A learned potential took the relaxation's first steps, and DFT finished it. No distortion of lower symmetry was looked for, except any that an order of spins or orbitals brings, so the crystal may be unstable against one.", "The hull is built from a list of measured and predicted phases of these elements, in the same method. Most of those were relaxed by a learned potential and then loosely by DFT, which in a few left the potential's cell as it was.", "In our tests the cohesive energies of 22 transition metals missed by 0.4 eV per atom on average, and a compound carries its elements' errors in proportion.", "The states at the Fermi level are averaged over about 0.1 eV.", "The formation energy is relative to hcp Sc (ferromagnetic in r²SCAN, unlike the real metal; the moments lower that metal by about 40 meV per Sc atom), fcc Pd (ferromagnetic in r²SCAN, unlike the real metal; the moments lower that metal by about 10 meV per Pd atom) and fcc Cu.", "Our list of phases has no other structure of this formula, so none was compared."], "values": {"formation_energy_eV_per_atom": -0.431, "energy_above_hull_meV_per_atom": 55, "cohesive_energy_eV_per_atom": 4.5, "band_gap_eV": 0.0, "states_at_fermi_level_per_eV_per_atom": 0.81, "unenhanced_sommerfeld_coefficient_mJ_per_K2_per_mol_of_atoms": 1.9, "density_g_per_cm3": 10.36, "volume_Å3_per_atom": 14.97, "magnetic_order": "none", "dimensions_of_bonding": 3, "is_polar": false, "nearest_neighbours_Å": {"Pd–Cu": 2.77, "Sc–Pd": 2.77}, "neighbours": {"Sc": "12 Pd at 2.77 Å [cuboctahedron]", "Pd": "2 Sc at 2.77 Å, 8 Pd at 2.77 Å and 2 Cu at 2.77 Å [cuboctahedron]", "Cu": "12 Pd at 2.77 Å [cuboctahedron]"}, "shortest_distances_of_other_pairs_Å": {"Sc–Cu": 3.91}, "lowest_mixture_of_other_formulas": [{"formula": "ScPd5", "space_group": "Cmmm", "share_of_atoms": 0.75, "formation_energy_eV_per_atom": -0.607, "structure_is_from": "OQMD"}, {"formula": "PdCu", "space_group": "Pm-3m", "share_of_atoms": 0.25, "formation_energy_eV_per_atom": -0.124, "structure_is_from": "the Materials Project"}], "energy_above_that_mixture_meV_per_atom": 55}, "structure": {"cell": {"a": 7.825}, "sites": [["Sc", "4a", 0, 0, 0], ["Pd", "24d", 0, 0.25, 0.25], ["Cu", "4b", 0.5, 0.5, 0.5]], "relaxed_in": "r²SCAN", "before_relaxation": {"source": "a calculated one, made by putting other elements into a structure from the Materials Project or the Crystallography Open Database and relaxing it with the learned potential PET-OMat", "space_group": "Fm-3m", "cell": {"a": 7.904}, "sites": [["Sc", "4a", 0, 0, 0], ["Pd", "24d", 0, 0.25, 0.25], ["Cu", "4b", 0.5, 0.5, 0.5]]}}, "notes_on_the_results": {"notes": ["No lower state came from starting with parallel or opposed spins."]}, "run_times": {"relaxation_and_ground_state": ["r²SCAN single point, 9 runs (8 atoms): from 5 s (7×7×7 k-mesh, light settings) to 17 s (7×7×7 k-mesh, spin-polarised, light settings) on 4 vCPUs, summing to 80 s.", "r²SCAN single point, 3 runs (16 atoms, 216 k-points, spin-polarised, light settings): 17 to 22 s each on 16 vCPUs, summing to 57 s.", "r²SCAN relaxation (8 atoms, 7×7×7 k-mesh, 5 steps): 6 s on 4 vCPUs (Intel Xeon 6975P-C).", "r²SCAN single point with band energies (8 atoms, 7×7×7 k-mesh, bands at 72 k-points): 7 s on 4 vCPUs (Intel Xeon 6975P-C).", "Together these used 21 vCPU-minutes."]}}